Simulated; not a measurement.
{"formula": "TlAgHgS2", "space_group": "C2/m", "property": "orbital make-up of the electronic states", "method": {"name": "r²SCAN+rVV10, with Löwdin's projections of the states", "program": "our DFT code", "known_error": "In our tests on 61 crystals, our DFT code and VASP agreed within 0.05 eV on a centre and 1 point on a share nine times in ten, but another choice of orbitals often changes a share by 10 to 60% of itself, and typically moves a centre by 0.1 eV, or by 0.3 for an early metal's d and 0.7 for a metal's p."}, "notes": ["Our DFT code projects the states on free atoms' orbitals, made orthogonal by Löwdin's method, and our own script averages over energy, so counts and shares are approximate.", "A shell's centre is the mean energy of the middle 80% of its filled states, over all its element's atoms, and its marks are the means around their 10% and 90% points. Its count includes its share of the bonds, so a formally empty shell has one too.", "Energies are from the valence-band top, and states are counted down to −12 eV, or −17 for Tl 6s, Tl 6p, Hg 5d and S 3p. A shell may have gaps between its marks, so its centre is a mean and needn't be a level. Weight in a distant band can pull a mark far out, and the centre too.", "The shares of the highest filled and the lowest empty state are means over any states that are degenerate with them. Those within 0.3 eV can differ, since a flatter band nearby can outweigh that state.", "These states are calculated without spin–orbit coupling, which would split Hg 5d and Tl 6p.", "The remaining notes are on the crystal's structure and ground state.", "r²SCAN+rVV10 puts Cu's and Ag's filled d levels too high, so such a compound's gap is typically 0.6 to 1.1 eV too narrow, and can close."], "caution": "Some of these results are doubtful; see the notes after them.", "structure": {"cell": {"a": 15.798, "b": 4.132, "c": 7.636, "beta": 99.59}, "sites": [["Tl", "4i", 0.2394, 0, 0.1903], ["Ag", "4i", 0.1249, 0, 0.556], ["Hg", "4i", 0.5002, 0, 0.2178], ["S", "4i", 0.0894, 0, 0.8587], ["S", "4i", 0.352, 0, 0.6222]], "relaxed_in": "r²SCAN+rVV10", "starting_structure": "a calculated one from the Alexandria database"}, "values": {"filled_shells": {"Tl 6s": {"electrons_per_atom": 1.8, "centre_eV": -4.78, "lower_mark_eV": -7.0, "upper_mark_eV": -1.3}, "Tl 6p": {"electrons_per_atom": 1.1, "centre_eV": null, "lower_mark_eV": null, "upper_mark_eV": -1.4}, "Ag 4d": {"electrons_per_atom": 9.8, "centre_eV": -3.76, "lower_mark_eV": -4.9, "upper_mark_eV": -2.0}, "Hg 5d": {"electrons_per_atom": 9.9, "centre_eV": -7.13, "lower_mark_eV": -7.6, "upper_mark_eV": -5.7}, "S 3p": {"electrons_per_atom": 4.9, "centre_eV": -2.93, "lower_mark_eV": -6.3, "upper_mark_eV": -0.9}}, "shares_within_0.3_eV_of_the_valence_band_top_percent": {"S 3p": 68, "Ag 4d": 19, "Tl 6s": 4, "Hg 5d": 4, "Tl 6p": 2, "the rest": 2}, "shares_within_0.3_eV_of_the_conduction_band_bottom_percent": {"Tl 6p": 29, "S 3p": 22, "Ag 4d": 2, "Hg 5d": 2, "the rest": 45}, "shares_of_the_highest_filled_state_percent": {"S 3p": 68, "Ag 4d": 17, "Tl 6s": 9, "Hg 5d": 3, "Tl 6p": 1, "the rest": 2}, "shares_of_the_lowest_empty_state_percent": {"Tl 6p": 34, "S 3p": 14, "Ag 4d": 2, "Hg 5d": 2, "the rest": 48}}, "ground_state": {"method": "r²SCAN+rVV10", "program": "our DFT code", "energy_above_hull_meV_per_atom": 45, "magnetic_order": "none"}, "notes_on_the_results": {"notes": ["Part of Tl 6p lies far down, among the s bands, which pull its lower mark down to −13.3 eV, and can pull its centre too, which comes out at −4.88 eV, so neither is given as a value.", "The rest of the states lies in shells that aren't named, such as most elements' outer s, or in no orbital, as between the atoms. At the conduction-band bottom it is so large that the named shells are a poor description. Most metals' empty p shells aren't projected on, so their neighbours' counts and shares take in part of that weight."]}, "run_times": {"this_property": ["Our DFT code, r²SCAN+rVV10 single point with density of states (10 atoms, 256 k-points, 1,568-point k-mesh for the density of states): 77 s on 16 vCPUs (Intel Xeon)."]}}